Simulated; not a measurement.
{"formula": "MnF5", "space_group": "Pbcm", "property": "relaxed structure and formation energy", "method": {"name": "r²SCAN+U+rVV10 (U = 1.7 eV on Mn)", "program": "dft", "known_error": "On oxides and halides with a U in our tests, it missed measured formation enthalpies by 0.03 eV per atom and volumes by 2% on average; but in 131 F-rich crystals, r²SCAN+rVV10, mostly without a U, made every volume smaller than the measured one, by 6% on average. Its competing phases and elements may have used any of our builds. Put on one zero, their energies agreed within 0.13 meV per atom in nine of ten, but about one magnetic run in fifty ended in another state."}, "notes": ["The hull is built from a list of measured and predicted phases of these elements, in the same method. Most of those were relaxed by a learned potential and then loosely by DFT, which in a few left the potential's cell as it was.", "The energies of the metals with a U, and of O₂, F₂ and Cl₂, each have a shift that is fitted to measured formation enthalpies.", "In our tests on fluorides of Cr and Co, the method favoured the metal's higher valence by about 0.2 eV per metal atom, which bears on the energy above the hull.", "A label such as F1 counts that element's sites, in the structure's order.", "The formation energy is relative to Mn's fitted energy and F₂'s fitted energy.", "In our tests on five chlorides and bromides, the gap in r²SCAN with a U was up to 1.5 eV too narrow. We have tested no fluoride, whose gap may be several eV too narrow.", "r²SCAN+U+rVV10 can choose the wrong magnetic order, or give one to a crystal that really has none."], "caution": "Some of these results are doubtful; see the notes after them.", "structure": {"cell": {"a": 7.435, "b": 7.384, "c": 5.464}, "sites": [["Mn", "4d", 0.2407, 0.0893, 0.25], ["F", "4c", 0.1488, 0.25, 0], ["F", "4d", 0.0202, 0.0236, 0.25], ["F", "4d", 0.4191, 0.2348, 0.25], ["F", "8e", 0.3137, 0.5529, 0.5268]], "relaxed_in": "r²SCAN+U+rVV10 (U = 1.7 eV on Mn)", "before_relaxation": {"source": "a guess, made by putting other elements into another crystal's structure, and relaxing or resizing it with learned potentials", "space_group": "Pbcm", "cell": {"a": 8.165, "b": 7.884, "c": 5.231}, "sites": [["Mn", "4d", 0.2386, 0.092, 0.25], ["F", "4c", 0.1556, 0.25, 0], ["F", "4d", 0.0352, 0.0342, 0.25], ["F", "4d", 0.4048, 0.2263, 0.25], ["F", "8e", 0.3024, 0.5412, 0.5143]]}}, "values": {"formation_energy_eV_per_atom": -1.971, "energy_above_hull_meV_per_atom": 58, "band_gap_eV": 0.51, "gap_is_direct": false, "least_direct_gap_eV": 0.57, "density_g_per_cm3": 3.32, "volume_Å3_per_atom": 12.5, "magnetic_order": "ferromagnetic", "kind_of_order_is_decided_in_this_method": true, "net_moment_μB_per_formula_unit": 2.0, "dimensions_of_bonding": 1, "is_polar": false, "nearest_neighbours_Å": {"Mn–F": 1.7}, "neighbours": {"Mn": "6 F (2 at 1.70, 2 at 1.71 and 2 at 1.93 Å) [MnF₆ octahedron, uneven bonds, angles 81 to 98°]", "F1": "2 Mn at 1.93 Å (139° apart)", "F2": "1 Mn at 1.71 Å", "F3": "1 Mn at 1.71 Å", "F4": "1 Mn at 1.70 Å"}, "shortest_distances_of_other_pairs_Å": {"Mn–Mn": 3.62}, "lowest_mixture_of_other_formulas": [{"formula": "MnF4", "space_group": "I4_1/a", "share_of_atoms": 0.833, "formation_energy_eV_per_atom": -2.435, "structure_is_from": "the Materials Project"}, {"formula": "F2", "share_of_atoms": 0.167}], "energy_above_that_mixture_meV_per_atom": 58}, "notes_on_the_results": {"notes": ["DFT reaches this structure both by itself and after a learned potential has taken the relaxation's first steps. No distortion of lower symmetry was looked for, except any that an order of spins or orbitals brings, so the crystal may be unstable against one.", "Through its 6 F, Mn shares corners with 2 Mn (Mn–F–Mn 139°).", "The strongest bonds, judged by their lengths, form chains, and the shortest contact between those is F–F at 2.74 Å.", "Another structure of this formula, one built by analogy in space group P2_1, lies 4 meV per atom above the crystal, which counts as a tie, and its volume is about 2% smaller.", "Occupations of the d shells' natural orbitals, out of 1 for each spin, with U = 1.7 eV on Mn: Mn, majority 0.99 × 2, 0.55, 0.46, 0.43 and minority 0.35, 0.34, 0.26, 0.20, 0.19.", "The electrons with a U may settle in several states, and this is the lowest that a search found in this cell.", "The band gap is indirect, from Γ to the zone-boundary point k = (0.5, 0, 0). Both edges of the gap belong to the majority spin. The least direct gap within one spin lies at Γ. Here k is in the reciprocal axes of the conventional cell."]}, "run_times": {"relaxation_and_ground_state": ["The learned potential PET-OMat, first guess at the structure, which DFT may not use (24 atoms): 10 s on 4 vCPUs (AMD EPYC).", "r²SCAN+U+rVV10 single point, 13 runs (24 atoms, spin-polarised): from 15 s to 33 s (both of those: 24 k-points) on 4 vCPUs, summing to 4.8 min.", "r²SCAN+U+rVV10 single point, 18 runs (spin-polarised): from 6 s (24 atoms, 60 k-points, light settings) to 64 s (48 atoms, 24 k-points, light settings) on 16 vCPUs, summing to 7.0 min.", "r²SCAN+U+rVV10 search for the lowest filling of the orbitals, 3 runs (24 atoms, 12 k-points, spin-polarised, light settings): 29 s to 11 min each on 4 vCPUs, summing to 12 min.", "r²SCAN+U+rVV10 relaxation, 12 runs (spin-polarised): from 12 s (24 atoms, 45 k-points, 2 steps) to 2.4 min (24 atoms, 120 k-points, 18 steps) on 16 vCPUs, summing to 10 min.", "r²SCAN+U+rVV10 single point (24 atoms, 48 k-points, light settings): 32 s on 4 vCPUs (Intel Xeon).", "r²SCAN+U+rVV10 single point, 7 runs (spin-polarised, light settings): from 21 s (24 atoms, 48 k-points) to 74 s (48 atoms, 30 k-points) on 16 vCPUs, summing to 3.9 min.", "r²SCAN+U+rVV10 relaxation (48 atoms, 64 k-points, spin-polarised, 4 steps): 12 min on 32 vCPUs (AMD EPYC).", "r²SCAN+U+rVV10 single point with band energies, 2 runs (24 atoms, 128 k-points, spin-polarised): 18 s (bands at 14 k-points) and 33 s (bands at 103 k-points) on 16 vCPUs (AMD EPYC).", "Together these used 13 vCPU-hours."]}}